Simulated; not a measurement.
{"formula": "Ba2ZnSb2", "space_group": "Ibam", "property": "surface energy and band edges", "of": {"face": "(1 1 0)", "termination": "Ba, with Sb at 0.75 Å beneath it as cut"}, "method": {"name": "r²SCAN+rVV10 on a slab, with HSE06 for the band edges that are marked so", "program": "dft", "known_error": "In our tests on ten faces, ionisation energies were on average 0.4 eV off in HSE06 and 0.8 in r²SCAN, and up to 1.1 and 1.7 too low (MgO), and seven faces' affinities 0.3 and 0.4 eV off on average, and up to 0.9 and 1.2; the surface energy is untested."}, "notes": ["The cut breaks 10.8 Ba–Sb (3.58 to 3.61 Å) bonds per nm², for the two new faces together.", "The slab is bare and stoichiometric. A learned potential (PET-OMat) chose its cut and starting positions, from which r²SCAN+rVV10 relaxed it, with its middle held. A reconstruction may have been missed.", "The remaining notes are on the crystal's structure and ground state.", "Without spin–orbit coupling, a narrow gap in r²SCAN+rVV10 of a compound of Sb, Te, Hg or Tl can be too wide as well as too narrow.", "With spin–orbit coupling a gap in r²SCAN+rVV10 is usually too narrow, so it needn't be nearer the real one than the gap without."], "structure": {"cell": {"a": 7.197, "b": 14.161, "c": 6.966}, "sites": [["Ba", "8j", 0.2038, 0.3632, 0], ["Zn", "4a", 0, 0, 0.25], ["Sb", "8j", 0.2054, 0.1104, 0]], "relaxed_in": "r²SCAN+rVV10", "starting_structure": "a measured one from the Crystallography Open Database", "slab": {"atoms": 30, "thickness_A": 19.2, "surface_cell": {"a": 6.97, "b": 8.67, "gamma": 66.3}}}, "values": {"surface_energy_J_per_m2": 0.56, "ionisation_energy_eV": 2.62, "electron_affinity_eV": 2.06, "ionisation_energy_hse06_eV": 2.7, "electron_affinity_hse06_eV": 1.9, "gap_at_face_eV": 0.56, "tensile_surface_stress_averaged_over_directions_N_per_m": 0.2, "outer_atoms_move_out_from_slab_middle_A": {"Ba": -0.19}}, "ground_state": {"method": "r²SCAN+rVV10", "program": "dft", "energy_above_hull_meV_per_atom": 0, "magnetic_order": "none"}, "notes_on_the_results": {"notes": ["The values leave out spin–orbit coupling, which takes the crystal's gap from 0.56 to 0.36 eV, and can move both band edges."]}, "run_times": {"this_property": ["The learned potential PET-OMat, first guess at the structure, which DFT may not use (10 atoms): 9 s on 4 vCPUs (AMD EPYC).", "The learned potential PET-OMat, screening and relaxations of candidate slabs, 3 runs (at most 128 atoms): from 21 s (1 face) to 2.9 min (14 faces) on 16 vCPUs, summing to 3.8 min.", "r²SCAN+rVV10 relaxation in a fixed cell (20 atoms, 16 k-points, cell with vacuum, 5 steps): 46 s on 4 vCPUs (AMD EPYC).", "r²SCAN+rVV10 relaxation in a fixed cell, 5 runs (cell with vacuum): from 23 s (20 atoms, 16 k-points, 4 steps) to 83 s (50 atoms, 8 k-points, 4 steps) on 16 vCPUs (AMD EPYC), summing to 3.3 min.", "r²SCAN+rVV10 single point, 6 runs: from 15 s (10 atoms, 100 k-points) to 33 s (20 atoms, 9 k-points, cell with vacuum) on 4 vCPUs, summing to 2.6 min.", "r²SCAN+rVV10 single point, 6 runs (cell with vacuum): from 14 s (20 atoms, 25 k-points) to 47 s (50 atoms, 15 k-points) on 16 vCPUs (AMD EPYC), summing to 2.2 min.", "r²SCAN+rVV10 single point with band energies, 3 runs (cell with vacuum): from 34 s (30 atoms, 20 k-points, bands at 16 k-points) to 99 s (50 atoms, 15 k-points, bands at 15 k-points) on 16 vCPUs (AMD EPYC), summing to 2.8 min.", "r²SCAN+rVV10 single point with band energies (10 atoms, 48 k-points, bands at 1 k-point): 14 s on 4 vCPUs (AMD EPYC).", "HSE06 single point with band energies (10 atoms, 48 k-points, bands at 2 k-points): 34 s on 16 vCPUs (AMD EPYC).", "HSE06 single point, 3 runs (9 k-points, cell with vacuum): from 5.5 min (20 atoms) to 2.5 h (30 atoms) on 16 vCPUs (AMD EPYC), summing to 2.8 h.", "Together these used 48 vCPU-hours.", "These runs were for 3 cuts of its faces together."]}}